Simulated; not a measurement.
{"formula": "TiPdAs", "space_group": "Pnma", "property": "electric field gradients and quadrupole couplings", "method": {"name": "r²SCAN", "program": "dft", "known_error": "In our tests on 74 crystals, none a known magnet or with a U, 83 quadrupole couplings lay typically 10% from the measured ones, but small ones can be far off, and in four salts with nearly degenerate d orbitals Fe's Mössbauer splittings were mostly 1.6 to 3 times too large."}, "notes": ["The gradients are for atoms at rest. Vzz is the tensor's principal value of largest size. A coupling is the size of eQVzz/h, for the isotope's tabulated quadrupole moment Q (Stone, IAEA, INDC(NDS)-0833, 2021).", "The gradients are those of the magnetic state, whose order, uneven filling of the orbitals or slight distortion can give a site a gradient or an asymmetry that the structure's symmetry forbids. Where it makes a site's atoms differ, the largest is given. An NQR line leaves out the hyperfine field of that order, which would split it.", "The remaining notes are on the crystal's structure and ground state.", "r²SCAN can give a metal moments that are too large, or that the real one lacks, and can choose the wrong order."], "caution": "Some of these results are doubtful; see the notes after them.", "values": {"sites": {"Ti": {"Vzz_1e21_V_per_m2": -2.44, "asymmetry": 0.29, "isotope": "49Ti", "quadrupole_coupling_size_MHz": 14.6, "highest_NQR_line_MHz": 3.1}, "Pd": {"Vzz_1e21_V_per_m2": null}, "As": {"Vzz_1e21_V_per_m2": 5.75, "asymmetry": 0.33, "Vzz_axis": "at 26° to its shortest bond (to Pd)", "isotope": "75As", "quadrupole_coupling_size_MHz": 43.2, "highest_NQR_line_MHz": 22.0}}}, "structure": {"cell": {"a": 6.36, "b": 3.9, "c": 7.599}, "sites": [["Ti", "4c", 0.0374, 0.25, 0.1782], ["Pd", "4c", 0.1415, 0.25, 0.5629], ["As", "4c", 0.2378, 0.25, 0.8766]], "relaxed_in": "r²SCAN", "starting_structure": "a calculated one from the Alexandria database"}, "ground_state": {"method": "r²SCAN", "program": "dft", "energy_above_hull_meV_per_atom": 36, "magnetic_order": "ferromagnetic"}, "notes_on_the_results": {"notes": ["In 10²¹ V/m², Vzz comes out as +1.05 (asymmetry 0.62) at Pd. That isn't given as a value, since it's what is left of large parts that cancel, on which our codes have disagreed.", "By Löwdin's projections, As's p orbital along the axis of Vzz holds 1.28 electrons, and the two across it 1.33 each on average. These counts move charge from anions to cations, so they compare only between sites with like neighbours, and to about 0.03 electron. In our tests an imbalance of under 0.2 electron followed the gradient poorly.", "At Ti, a coarser mesh of k-points may change the gradient by up to a quarter, or by 0.04 × 10²¹ V/m² where it is small.", "The remaining notes are on the crystal's structure and ground state.", "Learned potentials relaxed some other structures of this formula and put them higher, and DFT didn't calculate them, so one may still be lower."]}, "run_times": {"this_property": ["r²SCAN single point with electric field gradients, 2 runs (12 atoms, spin-polarised): 39 s (480 k-points) and 85 s (1,008 k-points) on 16 vCPUs (AMD EPYC).", "r²SCAN single point (12 atoms, 512 k-points, spin-polarised): 69 s on 16 vCPUs (AMD EPYC).", "Together these used 51 vCPU-minutes."]}}